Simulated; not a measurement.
{"formula": "CsLaBeSe3", "space_group": "Cmcm", "property": "band gap", "method": {"name": "HSE06, without phonons or spin–orbit coupling, but for the values that name the coupling", "program": "dft", "known_error": "In our tests on 150 semiconductors to which it gave 1 to 4 eV, HSE06 missed the measured gap by 0.3 eV on average, and was up to about 1 eV too narrow in ionic ones."}, "notes": ["In our tests on 16 gaps under 4 eV, HSE06 with the coupling was 0.2 eV narrower than measured on average, and it can be 1 eV narrower in an ionic crystal.", "Coordinates of k are in the reciprocal axes of the conventional cell."], "values": {"band_gap_eV": 3.08, "gap_type": "indirect", "valence_top_at": "Γ", "conduction_bottom_at": "zone-boundary point k = (0, 1, 0)", "least_direct_gap_eV": 3.19, "least_direct_gap_at": "zone-boundary point k = (0, 1, 0)", "band_gap_with_spin_orbit_eV": 2.98}, "structure": {"cell": {"a": 4.226, "b": 15.643, "c": 11.383}, "sites": [["Cs", "4c", 0, 0.2639, 0.25], ["La", "4a", 0, 0, 0], ["Be", "4c", 0, 0.5454, 0.25], ["Se", "4c", 0, 0.9534, 0.25], ["Se", "8f", 0, 0.3805, 0.5846]], "relaxed_in": "r²SCAN+rVV10", "starting_structure": "a calculated one from the Open Quantum Materials Database"}, "ground_state": {"method": "r²SCAN+rVV10", "program": "dft", "energy_above_hull_meV_per_atom": 65, "band_gap_eV": 2.68, "magnetic_order": "none"}, "notes_on_the_results": {"notes": ["The gap with spin–orbit coupling is HSE06's, less the 0.10 eV that the coupling takes from the gap in r²SCAN on this structure."]}, "run_times": {"this_property": ["HSE06 single point with band energies (12 atoms, 24 k-points, bands at 4 k-points): 30 s on 16 vCPUs (Intel Xeon).", "r²SCAN single point, 2 runs (12 atoms): 11 s (24 k-points) and 23 s (120 k-points) on 4 vCPUs (Intel Xeon).", "r²SCAN single point with band energies (12 atoms, 24 k-points, bands at 49 k-points): 17 s on 16 vCPUs (Intel Xeon).", "r²SCAN single point with band energies (12 atoms, 24 k-points, bands at 18 k-points): 20 s on 4 vCPUs (Intel Xeon).", "r²SCAN+SOC single point with band energies (12 atoms, 24 k-points, with a search for the band edges over many further k-points): 24 s on 16 vCPUs (Intel Xeon).", "Together these used 23 vCPU-minutes.", "Of these, the runs added for a study of the band edges with spin–orbit coupling (methods run: r²SCAN, r²SCAN+SOC) used 15 vCPU-minutes.", "A calculation may also rest on runs that weren't added for it."]}}